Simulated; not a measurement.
{"formula": "Fe4CoIr7", "space_group": "P-3m1", "property": "band gap", "method": {"name": "HSE06, without phonons or spin–orbit coupling", "program": "dft", "known_error": "In our tests HSE06 closed several narrow gaps, of up to 0.3 eV, and an optical one of 0.75 eV. A zero can also be false where the real crystal has a lower symmetry."}, "notes": ["The remaining notes are on the crystal's structure and ground state.", "r²SCAN puts the magnetic metals Cr, Fe and Co too low in energy beside many of their compounds, so one that has been made can seem unstable, most of all where that element is among its competing phases.", "r²SCAN can give a metal moments that are too large, or that the real one lacks, and can choose the wrong order."], "caution": "The crystal's structure or ground state is in some doubt; see the notes after the results.", "structure": {"cell": {"a": 2.69, "c": 25.642}, "sites": [["Fe", "2d", "1/3", "2/3", 0.1638], ["Fe", "2d", "1/3", "2/3", 0.4174], ["Co", "1a", 0, 0, 0], ["Ir", "1b", 0, 0, 0.5], ["Ir", "2c", 0, 0, 0.2455], ["Ir", "2d", "1/3", "2/3", 0.6644], ["Ir", "2d", "1/3", "2/3", 0.9187]], "relaxed_in": "r²SCAN", "starting_structure": "a calculated one from the Alexandria database"}, "values": {"band_gap_eV": 0.0}, "ground_state": {"method": "r²SCAN", "program": "dft", "energy_above_hull_meV_per_atom": 92, "band_gap_eV": 0.0, "band_gap_with_spin_orbit_eV": 0.0, "magnetic_order": "antiferromagnetic", "kind_of_order_is_decided_in_this_method": false}, "notes_on_the_results": {"notes": ["The remaining notes are on the crystal's structure and ground state.", "The magnetic order is undecided, since the lowest states are too close to rank with confidence."]}, "run_times": {"this_property": ["HSE06 single point with band energies (24 atoms, 81 k-points, bands at 10 k-points, spin-polarised): 3.8 min on 32 vCPUs (Intel Xeon).", "HSE06 single point (24 atoms, 81 k-points, spin-polarised): 12 min on 16 vCPUs (Intel Xeon).", "Together these used 5.1 vCPU-hours."]}}